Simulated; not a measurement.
{"formula": "MoCo2B4", "space_group": "Immm", "property": "plasma frequency and Fermi velocity", "method": {"name": "r²SCAN", "program": "The DFT code and BoltzTraP2 26.3.1", "known_error": "In our tests on 28 metals, its plasma frequencies missed the measured ones by 13% in the median and were mostly too high, most of all in the magnets Fe and FeSn, at 1.7 and 2.6 times the measured."}, "notes": ["BoltzTraP2 interpolated the bands from 605 irreducible k-points. The sums over the Fermi surface are at 300 K, without spin–orbit coupling. The plasma frequency is Drude's, unscreened. All electrons are taken to have one mean free path λ, which isn't calculated. Correlations that make electrons heavier are left out.", "The remaining notes are on the crystal's structure and ground state.", "r²SCAN puts the magnetic metals Cr, Fe and Co too low in energy beside many of their compounds, so one that has been made can seem unstable, most of all where that element is among its competing phases."], "structure": {"cell": {"a": 3.013, "b": 3.044, "c": 12.366}, "sites": [["Mo", "2a", 0, 0, 0], ["Co", "4j", 0.5, 0, 0.1855], ["B", "4i", 0, 0, 0.425], ["B", "4j", 0.5, 0, 0.3477]], "relaxed_in": "r²SCAN", "starting_structure": "a calculated one from the Materials Project"}, "values": {"plasma_frequency_eV": 3.93, "rms_fermi_velocity_1e5_m_per_s": 4.31, "resistivity_times_mean_free_path_1e-16_ohm_m2": 14.6, "lowest_plasma_frequency_eV": 3.31, "highest_plasma_frequency_eV": 4.54, "resistivity_times_mean_free_path_along_best_axis_1e-16_ohm_m2": 11.4, "resistivity_times_mean_free_path_along_worst_axis_1e-16_ohm_m2": 22.0}, "ground_state": {"method": "r²SCAN", "program": "dft", "energy_above_hull_meV_per_atom": 12, "magnetic_order": "none"}, "notes_on_the_results": {"notes": ["The plasma frequency is 4.54 eV along b, 3.83 along a and 3.31 along c, with a root mean square of 3.93.", "The resistivity times λ is 11.4 × 10⁻¹⁶ Ω m² along b, 14.0 along a and 22.0 along c, with a harmonic mean of 14.6."]}, "run_times": {"this_property": ["r²SCAN single point with band energies, 2 runs (7 atoms, 800 k-points): 12 s (bands at 214 k-points) and 13 s (bands at 320 k-points) on 4 vCPUs (AMD EPYC).", "r²SCAN single point with band energies (7 atoms, 800 k-points, bands at 605 k-points): 7 s on 16 vCPUs (Intel Xeon).", "BoltzTraP2, band interpolation and Boltzmann transport, 2 runs (7 atoms, 3 bands): 5 s (214 irreducible k-points) and 6 s (605 irreducible k-points) on 4 vCPUs (Intel Xeon).", "Together these used 4.3 vCPU-minutes."]}}